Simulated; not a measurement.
{"formula": "La4ZnIn", "space_group": "C2/m", "property": "orbital make-up of the electronic states", "method": {"name": "r²SCAN, with Löwdin's projections of the states", "program": "our DFT code", "known_error": "In our tests on 61 crystals, our DFT code and VASP agreed within 0.05 eV on a centre and 1 point on a share nine times in ten, but another choice of orbitals often changes a share by 10 to 60% of itself, and typically moves a centre by 0.1 eV, or by 0.3 for an early metal's d and 0.7 for a metal's p."}, "notes": ["Our DFT code projects the states on free atoms' orbitals, made orthogonal by Löwdin's method, and our own script averages over energy, so counts and shares are approximate.", "A shell's centre is the mean energy of the middle 80% of its filled states, over all its element's atoms, and its marks are the means around their 10% and 90% points. Its count includes its share of the bonds, so a formally empty shell has one too.", "In our tests against measurement (in arXiv:1505.05245 and arXiv:2007.11150), r²SCAN put the d states of Zn and Cd 1.6 to 3.2 eV too high.", "Energies are from the Fermi level, and states are counted down to −12 eV, or −17 for La 5d, Zn 3d, In 5s and In 5p. A shell may have gaps between its marks, so its centre is a mean and needn't be a level. Weight in a distant band can pull a mark far out, and the centre too.", "Densities of states are of both spins, and are converged to about 5%, except beside narrow peaks and in dips. Those at the Fermi level are averaged over about 0.1 eV, so beside a steep edge they take in its tail.", "The rest of the states lies in shells that aren't named, such as most elements' outer s, or in no orbital, as between the atoms. Most metals' empty p shells aren't projected on, so their neighbours' counts and shares take in part of that weight.", "The d shell of La is wide enough to take in part of the neighbours' states, so its weight in the filled states and at the Fermi level can be too high.", "The f shell of La is empty in the free atom, so its count is mixed in from other states, and its weight in the filled states and at the Fermi level depends much on the projection.", "These states are calculated without spin–orbit coupling, which would split In 5p.", "The remaining notes are on the crystal's structure and ground state.", "r²SCAN can give a metal moments that are too large, or that the real one lacks, and can choose the wrong order."], "caution": "The crystal's structure or ground state is in some doubt; see the notes after the results.", "structure": {"cell": {"a": 12.791, "b": 3.958, "c": 7.996, "beta": 108.13}, "sites": [["La", "4i", 0.3515, 0, 0.6883], ["La", "4i", 0.3579, 0, 0.1652], ["Zn", "2a", 0, 0, 0], ["In", "2c", 0, 0, 0.5]], "relaxed_in": "r²SCAN", "starting_structure": "a calculated one from the Alexandria database"}, "values": {"filled_shells": {"La 5d": {"electrons_per_atom": 2.3, "centre_eV": -1.25, "lower_mark_eV": -3.7, "upper_mark_eV": -0.3}, "La 4f": {"electrons_per_atom": 0.1, "centre_eV": -0.79, "lower_mark_eV": -2.6, "upper_mark_eV": -0.1}, "Zn 3d": {"electrons_per_atom": 9.9, "centre_eV": -7.18, "lower_mark_eV": -7.2, "upper_mark_eV": -7.1}, "In 5s": {"electrons_per_atom": 1.2, "centre_eV": -5.4, "lower_mark_eV": -6.0, "upper_mark_eV": -3.9}, "In 5p": {"electrons_per_atom": 2.0, "centre_eV": -1.46, "lower_mark_eV": -2.7, "upper_mark_eV": -0.4}}, "states_at_the_fermi_level_per_eV_per_atom": 0.77, "mean_states_per_eV_per_atom_in_ranges_from_the_fermi_level": {"−1.5 to 0 eV": 0.97, "−0.3 to 0 eV": 0.76, "0 to 0.3 eV": 0.79, "0 to 1.5 eV": 1.42}, "shares_at_the_fermi_level_percent": {"La 5d": 64, "In 5p": 11, "La 4f": 9, "In 5s": 1, "the rest": 15}, "states_at_the_fermi_level_per_eV_per_atom_of_its_element": {"La 5d": 0.73, "La 4f": 0.11, "Zn 3d": 0.009, "In 5s": 0.034, "In 5p": 0.51}}, "ground_state": {"method": "r²SCAN", "program": "our DFT code", "energy_above_hull_meV_per_atom": 35, "magnetic_order": "ferromagnetic", "kind_of_order_is_decided_in_this_method": false}, "notes_on_the_results": {"notes": ["Within 1.5 eV of the Fermi level the density of states, per eV and atom and averaged over about 0.1 eV, is highest (2.32) at the upper end of that range. Within 1.5 eV of the Fermi level it is lowest (0.74) at −0.15 eV.", "The remaining notes are on the crystal's structure and ground state.", "The crystal's relaxation moved far from the starting structure.", "The magnetic order is undecided, since a rougher run with opposed spins, which are slight within the atomic spheres, ended near or below parallel spins and wasn't followed up."]}, "run_times": {"this_property": ["Our DFT code, r²SCAN single point with density of states (6 atoms, 500 k-points, 2,916-point k-mesh for the density of states, spin-polarised): 93 s on 16 vCPUs (AMD EPYC)."]}}